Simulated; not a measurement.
{"formula": "Sb2Se3", "space_group": "Pnma", "property": "thermal expansion", "method": {"name": "the quasi-harmonic approximation to first order (Grüneisen's relation), by finite displacements in r²SCAN+rVV10", "program": "The DFT code for the forces and stresses, with our own scripts for the phonons and their sums", "known_error": "In our test of r²SCAN on 31 insulators without moments, mostly simple and all bonded in three dimensions, the mean coefficient near 300 K was typically 9% from the measured one, and nine in ten were within 20%, while urea, our one molecular crystal, was 13 and 17 × 10⁻⁶/K off along its axes (COD 1008785 and COD 1008786)."}, "notes": ["The phonons are frozen waves at 6 special wavevectors, in supercells of up to 80 atoms, with the crystal pulled and pushed by up to 0.8%.", "The modes and the stiffness are kept as at 0 K, so above 300 K a real crystal's coefficient usually rises further than these do.", "The listed modes are at the volume of 0 K, and their Grüneisen parameters are for pressure from all sides. A single mode's is less sure than a group's, above all at a low frequency.", "Left out are defects, melting and other changes of phase, and any anharmonicity beyond the modes' shift with strain.", "A mean coefficient is over the directions, and at one temperature unless a range is named. The bulk moduli are Reuss's bound. Those at 0 and 300 K are the static lattice's at those temperatures' volumes, so they have only the softening that comes from swelling. The modes are grouped by frequency, and their Grüneisen parameters are weighted by heat capacity. Those, the thermal pressures and any compliances are at the volume of 0 K with zero-point motion, and the mean coefficient is the thermal pressure over three times the modulus there.", "Wavevectors q are in the reciprocal axes of the conventional cell.", "The values leave out spin–orbit coupling.", "The remaining notes are on the crystal's structure and ground state.", "Without spin–orbit coupling, a narrow gap in r²SCAN+rVV10 of a compound of Sb, Te, Hg or Tl can be too wide as well as too narrow."], "caution": "Some of these results are doubtful; see the notes after them.", "values": {"mean_linear_expansion_at_300_K_1e-6_per_K": 15.4, "expansion_by_axis_at_300_K_1e-6_per_K": {"a": 12.4, "b": 16.6, "c": 17.1}, "thermal_pressure_by_axis_at_300_K_MPa_per_K": {"a": 0.87, "b": 1.9, "c": 1.3}, "compliances_at_0_K_per_TPa": {"S11": 42.3, "S22": 14.9, "S33": 31.2, "S12": -4.6, "S13": -11.8, "S23": -6.56}, "mean_linear_expansion_by_temperature_1e-6_per_K": {"100 K": 14.2, "200 K": 15.2, "300 K": 15.4, "400 K": 15.4, "500 K": 15.5, "700 K": 15.5, "1000 K": 15.5, "1300 K": null}, "mean_linear_expansion_from_300_to_1000_K_1e-6_per_K": 15.5, "fully_quasi_harmonic_expansion_at_300_K_1e-6_per_K": null, "mean_gruneisen_parameter_at_300_K": 0.75, "mean_frequency_by_third_of_the_modes_cm-1": {"lowest": 54, "middle": 111, "highest": 182}, "gruneisen_parameter_by_third_of_the_modes": {"lowest": 1.4, "middle": 0.8, "highest": 0.0}, "part_of_mean_expansion_by_third_of_the_modes_1e-6_per_K": {"lowest": 9.5, "middle": 5.8, "highest": 0.0}, "thermal_pressure_at_300_K_MPa_per_K": 1.1, "zero_point_swelling_percent_of_volume": 0.22, "volume_at_300_K_Å3_per_atom": 28.19, "density_at_300_K_g_per_cm3": 5.66, "static_bulk_modulus_GPa": 24, "bulk_modulus_at_0_K_GPa": 24, "bulk_modulus_at_300_K_GPa": 21, "heat_capacity_at_constant_pressure_at_300_K_J_per_K_mol_atoms": 24.4, "specific_heat_at_300_K_J_per_g_K": 0.254, "calculated_wavevectors": [{"at": "q = (1/2, 0, 0)", "percent_of_zone": 12.5, "modes_as_cm-1_and_gruneisen_parameter": [[13, 4.5], [13, 4.5], [21, 2.5], [21, 2.5], [28, 4.9], [28, 4.9], [40, 1.8], [40, 1.8], [43, 1.1], [43, 1.1], [49, 1.7], [49, 1.7], [53, 2.3], [53, 2.3], [54, 1.7], [54, 1.7], [60, -0.5], [60, -0.5], [69, 1.5], [69, 1.5], [84, 1.2], [84, 1.2], [86, 0.2], [86, 0.2], [92, 1.3], [92, 1.3], [98, 1.9], [98, 1.9], [102, 1.1], [102, 1.1], [111, 0.6], [111, 0.6], [117, 1.0], [117, 1.0], [126, 0.7], [126, 0.7], [130, 0.6], [130, 0.6], [133, 0.3], [133, 0.3], [150, 0.1], [150, 0.1], [152, 0.2], [152, 0.2], [162, 0.1], [162, 0.1], [174, 0.47], [174, 0.47], [186, -0.35], [186, -0.35], [191, -0.17], [191, -0.17], [197, -0.26], [197, -0.26], [209, -0.11], [209, -0.11], [213, -0.11], [213, -0.11], [231, -0.15], [231, -0.15]]}, {"at": "q = (1/2, 0, 1/2)", "percent_of_zone": 12.5, "modes_as_cm-1_and_gruneisen_parameter": [[23, 2.5], [23, 2.5], [24, 4.0], [24, 4.0], [30, 3.0], [30, 3.0], [40, 3.9], [40, 3.9], [42, 1.3], [42, 1.3], [43, 1.2], [43, 1.2], [57, 1.9], [57, 1.9], [57, 2.1], [57, 2.1], [59, 1.4], [59, 1.4], [77, 0.6], [77, 0.6], [83, 1.1], [83, 1.1], [90, 0.4], [90, 0.4], [100, 1.6], [100, 1.6], [104, 1.6], [104, 1.6], [105, 2.1], [105, 2.1], [111, 0.6], [111, 0.6], [115, 0.6], [115, 0.6], [126, 0.7], [126, 0.7], [129, 0.6], [129, 0.6], [138, 0.4], [138, 0.4], [150, 0.1], [150, 0.1], [151, 0.1], [151, 0.1], [175, 0.45], [175, 0.45], [176, 0.08], [176, 0.08], [184, -0.58], [184, -0.58], [186, -0.33], [186, -0.33], [197, -0.29], [197, -0.29], [207, -0.17], [207, -0.17], [218, -0.03], [218, -0.03], [226, -0.2], [226, -0.2]]}, {"at": "q = (1/2, 1/4, 0)", "percent_of_zone": 25.0, "modes_as_cm-1_and_gruneisen_parameter": [[35, 2.3], [35, 2.3], [40, 1.5], [40, 1.5], [43, 0.9], [43, 0.9], [49, 1.3], [49, 1.3], [54, 0.9], [54, 0.9], [57, 0.7], [57, 0.7], [57, 1.6], [57, 1.6], [66, 0.4], [66, 0.4], [76, 1.1], [76, 1.1], [80, 0.9], [80, 0.9], [88, 1.1], [88, 1.1], [93, 0.8], [93, 0.8], [94, 0.7], [94, 0.7], [99, 1.0], [99, 1.0], [100, 1.8], [100, 1.8], [112, 0.5], [112, 0.5], [118, 0.5], [118, 0.5], [121, 0.8], [121, 0.8], [133, 0.7], [133, 0.7], [147, 0.6], [147, 0.6], [151, 0.5], [151, 0.5], [154, 0.7], [154, 0.7], [167, -0.3], [167, -0.3], [167, 0.1], [167, 0.1], [174, -0.13], [174, -0.13], [182, -0.16], [182, -0.16], [190, -0.29], [190, -0.29], [201, -0.08], [201, -0.08], [211, -0.19], [211, -0.19], [218, -0.19], [218, -0.19]]}, {"at": "q = (1/2, 1/4, 1/2)", "percent_of_zone": 25.0, "modes_as_cm-1_and_gruneisen_parameter": [[37, 0.3], [37, 0.3], [39, 1.3], [39, 1.3], [43, 2.0], [43, 2.0], [47, 1.2], [47, 1.2], [50, 1.7], [50, 1.7], [54, 0.6], [54, 0.6], [60, 1.2], [60, 1.2], [66, 0.8], [66, 0.8], [77, 0.7], [77, 0.7], [79, 0.6], [79, 0.6], [84, 1.0], [84, 1.0], [87, 0.9], [87, 0.9], [92, 0.6], [92, 0.6], [99, 1.1], [99, 1.1], [109, 1.6], [109, 1.6], [112, 0.6], [112, 0.6], [119, 0.7], [119, 0.7], [119, 0.5], [119, 0.5], [134, 0.7], [134, 0.7], [146, 0.5], [146, 0.5], [152, 0.7], [152, 0.7], [153, 0.6], [153, 0.6], [166, 0.0], [166, 0.0], [169, -0.2], [169, -0.2], [174, 0.01], [174, 0.01], [181, -0.16], [181, -0.16], [190, -0.3], [190, -0.3], [201, -0.08], [201, -0.08], [211, -0.18], [211, -0.18], [218, -0.2], [218, -0.2]]}, {"at": "q = (1/2, 1/2, 0)", "percent_of_zone": 12.5, "modes_as_cm-1_and_gruneisen_parameter": [[37, 2.8], [37, 2.8], [37, 2.8], [37, 2.8], [53, 0.7], [53, 0.7], [53, 0.7], [53, 0.7], [62, 0.3], [62, 0.3], [62, 0.3], [62, 0.3], [66, 0.4], [66, 0.4], [66, 0.4], [66, 0.4], [75, 0.9], [75, 0.9], [75, 0.9], [75, 0.9], [86, 1.5], [86, 1.5], [86, 1.5], [86, 1.5], [100, 0.7], [100, 0.7], [100, 0.7], [100, 0.7], [116, 0.9], [116, 0.9], [116, 0.9], [116, 0.9], [124, 0.6], [124, 0.6], [124, 0.6], [124, 0.6], [140, 0.6], [140, 0.6], [140, 0.6], [140, 0.6], [147, 0.5], [147, 0.5], [147, 0.5], [147, 0.5], [161, 0.1], [161, 0.1], [161, 0.1], [161, 0.1], [174, -0.05], [174, -0.05], [174, -0.05], [174, -0.05], [194, -0.15], [194, -0.15], [194, -0.15], [194, -0.15], [211, -0.21], [211, -0.21], [211, -0.21], [211, -0.21]]}, {"at": "q = (1/2, 1/2, 1/2)", "percent_of_zone": 12.5, "modes_as_cm-1_and_gruneisen_parameter": [[39, 2.6], [39, 2.6], [39, 2.6], [39, 2.6], [57, 0.5], [57, 0.5], [57, 0.5], [57, 0.5], [62, 0.4], [62, 0.4], [62, 0.4], [62, 0.4], [69, 0.5], [69, 0.5], [69, 0.5], [69, 0.5], [78, 1.4], [78, 1.4], [78, 1.4], [78, 1.4], [87, 1.6], [87, 1.6], [87, 1.6], [87, 1.6], [100, 0.9], [100, 0.9], [100, 0.9], [100, 0.9], [114, 0.5], [114, 0.5], [114, 0.5], [114, 0.5], [123, 0.4], [123, 0.4], [123, 0.4], [123, 0.4], [141, 0.6], [141, 0.6], [141, 0.6], [141, 0.6], [148, 0.5], [148, 0.5], [148, 0.5], [148, 0.5], [161, 0.0], [161, 0.0], [161, 0.0], [161, 0.0], [173, 0.01], [173, 0.01], [173, 0.01], [173, 0.01], [194, -0.16], [194, -0.16], [194, -0.16], [194, -0.16], [211, -0.21], [211, -0.21], [211, -0.21], [211, -0.21]]}]}, "measured": ["The measured bulk modulus is 30 GPa (quoted by Lora da Silva et al., arXiv:2206.01025, 2022).", "Measured: bulk modulus 32.7 GPa (powder, pressure-volume equation of state).", "Measured: bulk modulus 30 GPa (powder, pressure-volume equation of state).", "Measured: density 5.81 g/cm³ (orthorhombic, 298 K).", "Measured: density 5.8 g/cm³ (orthorhombic).", "Measured: heat capacity 29.871 cal/(mol K) (298 K).", "Measured: heat capacity 124.9 J/(mol K) (298 K).", "Measured: heat capacity 127 J/(mol K) (298 K).", "Measured: volume 27.09 Å³/atom (diffraction)."], "structure": {"cell": {"a": 12.011, "b": 3.989, "c": 11.603}, "sites": [["Sb", "4c", 0.0302, 0.25, 0.1709], ["Sb", "4c", 0.3552, 0.25, 0.9615], ["Se", "4c", 0.0531, 0.25, 0.6287], ["Se", "4c", 0.2104, 0.25, 0.306], ["Se", "4c", 0.3721, 0.25, 0.5542]], "relaxed_in": "r²SCAN+rVV10", "starting_structure": "a measured one from the Crystallography Open Database"}, "ground_state": {"method": "r²SCAN+rVV10", "program": "dft", "energy_above_hull_meV_per_atom": 0, "magnetic_order": "none"}, "notes_on_the_results": {"notes": ["The wavevectors were chosen by the learned potentials PET-OMAD and PET-MAD, on structures that the potentials relaxed and DFT didn't. Lacking dispersion forces, those potentials can't judge the modes that move whole chains or molecules, so how much is missed by sampling so few wavevectors isn't known.", "By 1300 K its length along an axis has changed by over 1.7%, beyond which this first-order theory isn't trusted. At face value, and if the crystal stays solid, its mean coefficient is 15.5 × 10⁻⁶/K at 1300 K, which isn't counted as a result.", "The full quasi-harmonic approximation, which lets the crystal soften as it swells, gives 17.8 × 10⁻⁶/K, which differs by over 15%, and so isn't counted as a result. In our test on alkali halides it was 30 to 60% above measurement in PBEsol, and 10 to 25% in r²SCAN, while the first-order value was within 10% in both. Here the full approximation takes each frequency as a straight line in the strain. In our test on seven cubic crystals, a fifth to a third of its rise over the first-order value came from that simplification.", "The Grüneisen parameter of each group of modes may be off by 0.4 or more.", "Modes with a negative Grüneisen parameter cancel 5% of what the rest adds to the mean coefficient.", "In DFT the crystal has no imaginary mode at the wavevectors that were calculated for these numbers, near the volume that zero-point motion gives it. It is stable throughout the zone in the learned potentials PET-OMAD, PET-MAD and PET-OMat, on structures that the potentials relaxed and DFT didn't.", "A separate calculation of its harmonic spectrum, by frozen waves, found no imaginary mode at its own wavevectors."]}, "run_times": {"this_property": ["The learned potential PET-OMAD, relaxation, and quasi-harmonic phonons in supercells (20-atom unit cell): 3.3 min on 4 vCPUs (Intel Xeon).", "The learned potential PET-MAD, relaxation, and quasi-harmonic phonons in supercells (20-atom unit cell): 4.7 min on 4 vCPUs (Intel Xeon).", "The learned potential PET-OMat, relaxation, and quasi-harmonic phonons in supercells (20-atom unit cell): 3.4 min on 4 vCPUs (Intel Xeon).", "r²SCAN+rVV10 single point, 36 runs (20 atoms, 40 k-points): 28 to 39 s each on 4 vCPUs (AMD EPYC), summing to 20 min.", "r²SCAN+rVV10 single point, 312 runs: from 31 s (40 atoms, 20 k-points) to 5.1 min (80 atoms, 18 k-points) on 16 vCPUs, summing to 7.8 h.", "Together these used 127 vCPU-hours."]}}